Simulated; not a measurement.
{"formula": "Ag3Sb2F18", "space_group": "P2_1/c", "property": "altermagnetism and spin splitting", "method": {"name": "r²SCAN+rVV10", "program": "dft", "known_error": "Its classing of a given order agreed with a second analysis for all 137 antiferromagnets in our tests, and r²SCAN overstated the largest splitting by 40% in the one metal that we set against photoemission (Yang et al., arXiv:2405.12575)."}, "notes": ["These values belong to the calculated collinear order, which may well not be the real one, and another order would have others.", "The remaining notes are on the crystal's structure and ground state.", "Without a U, the gap in r²SCAN+rVV10 of a compound with moments on an open d shell can be several times too narrow.", "r²SCAN+rVV10 can choose the wrong magnetic order, or give one to a crystal that really has none."], "values": {"is_altermagnet": true, "largest_spin_moment_within_a_sphere_μB": 0.52, "wave_type": "d", "mean_splitting_in_the_top_1_eV_of_filled_states_eV": 0.005, "mean_splitting_in_the_bottom_1_eV_of_empty_states_eV": 0.006, "largest_splitting_in_those_filled_states_eV": 0.041, "is_clearly_below_other_sorts_of_order": false, "best_other_order_less_best_altermagnet_meV_per_magnetic_atom": null}, "structure": {"cell": {"a": 8.691, "b": 8.309, "c": 9.967, "beta": 120.62}, "sites": [["Ag", "2a", 0, 0, 0], ["Ag", "4e", 0.1766, 0.1686, 0.3694], ["Sb", "4e", 0.3569, 0.6307, 0.2184], ["F", "4e", 0.1066, 0.2103, 0.6889], ["F", "4e", 0.1443, 0.5215, 0.7437], ["F", "4e", 0.1558, 0.6337, 0.2444], ["F", "4e", 0.1945, 0.1365, 0.9865], ["F", "4e", 0.2116, 0.0222, 0.5435], ["F", "4e", 0.2395, 0.7082, 0.5652], ["F", "4e", 0.4461, 0.0486, 0.8481], ["F", "4e", 0.4646, 0.1159, 0.3338], ["F", "4e", 0.4818, 0.7198, 0.8793]], "relaxed_in": "r²SCAN+rVV10", "starting_structure": "a guess, made by putting other elements into another crystal's structure, and relaxing or resizing it with learned potentials"}, "ground_state": {"method": "r²SCAN+rVV10", "program": "dft", "energy_above_hull_meV_per_atom": 0, "magnetic_order": "antiferromagnetic"}, "notes_on_the_results": {"notes": ["In the calculated order, spins are opposed in all of the Ag1–Ag1 pairs at 6.49 Å and in none at 8.31 Å. An element's sites are numbered as they come in the structure. The real crystal's pattern can be another.", "It is an altermagnet, of d-wave type. No translation or inversion takes one spin's atoms to the other's, but a twofold screw rotation does. So the two spins' bands are split, with a sign that changes across two surfaces through Γ. Of the orders that were searched, the best that isn't an altermagnet came out no higher than it. That compares the best order of each sort on the structure and k-points of the search's rougher runs, and so leaves out what each gains by relaxing. The two oppose about the same shares of the near pairs of spins, so a list of orders by those shares may show them as one. An order that alternates from cell to cell is no altermagnet. For each of the 7 distinct ways to double the cell, the one that is most like this order was also run, with no atom moved from this order's own relaxed structure. The lowest of those, which alternates across the (100) planes, lies within 1 meV per magnetic atom of it, which is too close to rank.", "The splittings leave out spin–orbit coupling, and are between each band and the same band of the other spin at its k-point. A mean splitting is over a mesh of 251 k-points that is skewed to keep off the planes where symmetry allows no splitting. The largest splitting found in the top 1 eV of the filled states is 0.041 eV, between −0.98 and −0.94 eV from the valence top, at a point near k = (0.53, 0.24, −0.39). Bands are paired in order of energy, which understates a splitting where they cross. Here k is in the reciprocal axes of the conventional cell."]}, "run_times": {"this_property": ["r²SCAN+rVV10 single point with band energies (46 atoms, 72 k-points, bands at 125 k-points, spin-polarised): 1.7 min on 16 vCPUs (AMD EPYC).", "r²SCAN+rVV10 single point, 8 runs (spin-polarised): from 28 s to 2.0 min (both of those: 92 atoms, 24 k-points) on 16 vCPUs, summing to 9.0 min.", "Together these used 2.9 vCPU-hours."]}}